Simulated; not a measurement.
{"formula": "Mg14HfNb", "space_group": "Amm2", "property": "Bader charges", "method": {"name": "r²SCAN, with Bader's analysis of the density", "program": "our DFT code", "known_error": "In our tests on over 100 crystals, our DFT code's and VASP's mean charges of an element differed by 0.01 e in the median, and by about 0.3 e at most, in perchlorates, where our DFT code's match a calculation with all the electrons."}, "notes": ["A Bader charge is not an oxidation state: in a salt it's usually smaller, and in an alloy it also counts how the atoms share the space.", "Our own script averages the atoms' charges, and gives any maximum of the density on a bond between two like atoms of a non-metal or metalloid to those atoms.", "Electrons between the atoms, as in an electride, count as an atom's unless the density has a maximum there.", "The values leave out spin–orbit coupling.", "The remaining notes are on the crystal's structure and ground state.", "r²SCAN can give a metal moments that are too large, or that the real one lacks, and can choose the wrong order."], "caution": "Some of these results are doubtful; see the notes after them.", "structure": {"cell": {"a": 10.229, "b": 6.094, "c": 11.229}, "sites": [["Mg", "2a", 0, 0, 0], ["Mg", "2a", 0, 0, 0.4985], ["Mg", "4c", 0.25, 0, 0.6568], ["Mg", "4c", 0.2577, 0, 0.1555], ["Mg", "4d", 0, 0.2492, 0.2494], ["Mg", "4e", 0.5, 0.248, 0.7536], ["Mg", "8f", 0.2549, 0.248, 0.9124], ["Hf", "2b", 0.5, 0, 0.5019], ["Nb", "2b", 0.5, 0, 0.0016]], "relaxed_in": "r²SCAN", "starting_structure": "a calculated one from the Alexandria database"}, "values": {"mean_charges_e": {"Mg": null, "Hf": -3.57, "Nb": -4.57}, "mean_basin_volumes_Å3": {"Mg": 15.0, "Hf": 58.8, "Nb": 63.4}, "electrons_outside_the_atoms_per_formula_unit": null}, "ground_state": {"method": "r²SCAN", "program": "our DFT code", "energy_above_hull_meV_per_atom": 97, "magnetic_order": "antiferromagnetic"}, "notes_on_the_results": {"notes": ["The density has maxima away from the nuclei, whose 1.78 electrons per formula unit belong to no atom.", "Some are so faint that a small change of the density could remove them. Mg has +0.71 e with them and about +0.58 without, so its charge is not settled.", "The basins leave out 5% of the cell, where the density is under 0.001 electrons per bohr³ or belongs to no atom.", "The remaining notes are on the crystal's structure and ground state.", "Learned potentials relaxed some other structures of this formula and put them higher, and DFT didn't calculate them, so one may still be lower."]}, "run_times": {"this_property": ["Our DFT code, r²SCAN single point with Bader charges (32 atoms, 384 k-points, spin-polarised): 29 min on 16 vCPUs (Intel Xeon)."]}}